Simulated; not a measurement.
{"formula": "Hf4Fe7Ge6", "space_group": "Im-3m", "property": "orbital make-up of the electronic states", "method": {"name": "r²SCAN, with Löwdin's projections of the states", "program": "our DFT code", "known_error": "In our tests on 61 crystals, our DFT code and VASP agreed within 0.05 eV on a centre and 1 point on a share nine times in ten, but another choice of orbitals often changes a share by 10 to 60% of itself, and typically moves a centre by 0.1 eV, or by 0.3 for an early metal's d and 0.7 for a metal's p."}, "notes": ["Our DFT code projects the states on free atoms' orbitals, made orthogonal by Löwdin's method, and our own script averages over energy, so counts and shares are approximate.", "A shell's centre is the mean energy of the middle 80% of its filled states, over all its element's atoms, and its marks are the means around their 10% and 90% points. Its count includes its share of the bonds, so a formally empty shell has one too.", "Energies are from the Fermi level, and states are counted down to −12 eV, or −17 for Hf 5d, Ge 4s and Ge 4p. A shell may have gaps between its marks, so its centre is a mean and needn't be a level. Weight in a distant band can pull a mark far out, and the centre too.", "Densities of states are of both spins, and are converged to about 5%, except beside narrow peaks and in dips. Those at the Fermi level are averaged over about 0.1 eV, so beside a steep edge they take in its tail.", "The rest of the states lies in shells that aren't named, such as most elements' outer s, or in no orbital, as between the atoms. Most metals' empty p shells aren't projected on, so their neighbours' counts and shares take in part of that weight.", "These states are calculated without spin–orbit coupling, which would split Hf 5d.", "The remaining notes are on the crystal's structure and ground state.", "r²SCAN puts the magnetic metals Cr, Fe and Co too low in energy beside many of their compounds, so one that has been made can seem unstable, most of all where that element is among its competing phases.", "r²SCAN can give a metal moments that are too large, or that the real one lacks, and can choose the wrong order."], "caution": "The crystal's structure or ground state is in some doubt; see the notes after the results.", "structure": {"cell": {"a": 7.928}, "sites": [["Hf", "8c", 0.25, 0.25, 0.25], ["Fe", "2a", 0, 0, 0], ["Fe", "12d", 0.25, 0, 0.5], ["Ge", "12e", 0.3127, 0, 0]], "relaxed_in": "r²SCAN", "starting_structure": "a calculated one from the Alexandria database"}, "values": {"filled_shells": {"Hf 5d": {"electrons_per_atom": 3.2, "centre_eV": -2.64, "lower_mark_eV": -7.1, "upper_mark_eV": -0.6}, "Fe 3d": {"electrons_per_atom": 6.8, "centre_eV": -2.13, "lower_mark_eV": -4.0, "upper_mark_eV": -0.4}, "Ge 4s": {"electrons_per_atom": 1.4, "centre_eV": -9.33, "lower_mark_eV": -11.1, "upper_mark_eV": -4.8}, "Ge 4p": {"electrons_per_atom": 3.1, "centre_eV": -3.63, "lower_mark_eV": -6.5, "upper_mark_eV": -1.2}}, "states_at_the_fermi_level_per_eV_per_atom": 0.45, "mean_states_per_eV_per_atom_in_ranges_from_the_fermi_level": {"−1.5 to 0 eV": 0.9, "−0.3 to 0 eV": 0.86, "0 to 0.3 eV": 0.32, "0 to 1.5 eV": 0.49}, "shares_at_the_fermi_level_percent": {"Fe 3d": 69, "Hf 5d": 14, "Ge 4p": 10, "Ge 4s": 1, "the rest": 5}, "states_at_the_fermi_level_per_eV_per_atom_of_its_element": {"Hf 5d": 0.27, "Fe 3d": 0.76, "Ge 4s": 0.011, "Ge 4p": 0.13}}, "ground_state": {"method": "r²SCAN", "program": "our DFT code", "energy_above_hull_meV_per_atom": 71, "magnetic_order": "antiferromagnetic", "kind_of_order_is_decided_in_this_method": false}, "notes_on_the_results": {"notes": ["Within 1.5 eV of the Fermi level the density of states, per eV and atom and averaged over about 0.1 eV, is highest (1.12) at −0.50 eV. Within 1.5 eV of the Fermi level it is lowest (0.32) at +0.15 eV.", "The remaining notes are on the crystal's structure and ground state.", "The magnetic order is undecided, since the lowest states are too close to rank with confidence.", "A non-collinear magnetic order, of which none was calculated, is likely to be lower.", "In its magnetic order, a distortion strains the crystal by up to 0.4% and shifts atoms by up to 0.02 Å, which is averaged out in the structure that is given."]}, "run_times": {"this_property": ["Our DFT code, r²SCAN single point with density of states, with its SCF unconverged (34 atoms, 5×5×5 k-mesh, 9×9×9 k-mesh for the density of states, spin-polarised): 6.0 min on 16 vCPUs (AMD EPYC).", "Our DFT code, r²SCAN single point with density of states (34 atoms, 5×5×5 k-mesh, 9×9×9 k-mesh for the density of states, spin-polarised): 9.9 min on 32 vCPUs (AMD EPYC).", "Together these used 6.9 vCPU-hours."]}}